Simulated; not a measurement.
{"formula": "CsRb2TcCl8", "space_group": "P2/m", "property": "band gap", "method": {"name": "HSE06, without phonons or spin–orbit coupling", "program": "dft", "known_error": "In our one test on a magnet of a 4d or 5d metal HSE06's gap was about 2 eV wider than the measured one, and in 44 magnetic insulators of 3d metals it missed by 0.7 eV on average."}, "notes": ["Whether the gap is direct is judged in the zone of the magnetic cell, which is twice as large as the crystal's primitive cell and folds its bands.", "The remaining notes are on the crystal's structure and ground state.", "r²SCAN+rVV10 can choose the wrong magnetic order, or give one to a crystal that really has none."], "structure": {"cell": {"a": 5.726, "b": 6.856, "c": 9.199, "beta": 106.15}, "sites": [["Cs", "1a", 0, 0, 0], ["Rb", "2n", 0.3556, 0.5, 0.6853], ["Tc", "1c", 0, 0, 0.5], ["Cl", "2m", 0.3453, 0, 0.7139], ["Cl", "2n", 0.2329, 0.5, 0.0015], ["Cl", "4o", 0.1668, 0.2427, 0.3763]], "relaxed_in": "r²SCAN+rVV10", "starting_structure": "a calculated one from the Alexandria database"}, "values": {"band_gap_eV": 1.81, "gap_type": "direct", "least_direct_gap_eV": 1.81}, "ground_state": {"method": "r²SCAN+rVV10", "program": "dft", "energy_above_hull_meV_per_atom": 63, "band_gap_eV": 0.84, "magnetic_order": "antiferromagnetic"}, "run_times": {"this_property": ["HSE06 single point with band energies (24 atoms, 12 k-points, bands at 9 k-points, spin-polarised): 74 s on 32 vCPUs (Intel Xeon)."]}}